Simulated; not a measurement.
{"formula": "C16H10Br2F4N6O2", "space_group": "P-1", "property": "orbital make-up of the electronic states", "method": {"name": "r²SCAN+rVV10, with Löwdin's projections of the states", "program": "our DFT code", "known_error": "In our tests on 61 crystals, our DFT code and VASP agreed within 0.05 eV on a centre and 1 point on a share nine times in ten, but another choice of orbitals often changes a share by 10 to 60% of itself, and typically moves a centre by 0.1 eV, or by 0.3 for an early metal's d and 0.7 for a metal's p."}, "notes": ["Our DFT code projects the states on free atoms' orbitals, made orthogonal by Löwdin's method, and our own script averages over energy, so counts and shares are approximate.", "A shell's centre is the mean energy of the middle 80% of its filled states, over all its element's atoms, and its marks are the means around their 10% and 90% points. Its count includes its share of the bonds, so a formally empty shell has one too.", "Energies are from the valence-band top, and states are counted down to −12 eV. A shell may have gaps between its marks, so its centre is a mean and needn't be a level. Weight in a distant band can pull a mark far out, and the centre too.", "The shares of the highest filled and the lowest empty state are means over any states that are degenerate with them. Those within 0.3 eV can differ, since a flatter band nearby can outweigh that state.", "The rest of the states lies in shells that aren't named, such as most elements' outer s, or in no orbital, as between the atoms.", "These states are calculated without spin–orbit coupling, which would split Br 4p.", "The remaining notes are on the crystal's structure and ground state.", "In a crystal of molecules, the gap in r²SCAN+rVV10 was typically 35 to 45% narrower than by G₀W₀ in our tests."], "caution": "Some of these results are doubtful; see the notes after them.", "values": {"filled_shells": {"C 2p": {"electrons_per_atom": 2.5, "centre_eV": -5.66, "lower_mark_eV": -10.5, "upper_mark_eV": -1.0}, "H 1s": {"electrons_per_atom": 0.6, "centre_eV": -6.52, "lower_mark_eV": -10.4, "upper_mark_eV": -3.3}, "O 2p": {"electrons_per_atom": 4.7, "centre_eV": -2.73, "lower_mark_eV": -6.4, "upper_mark_eV": -0.5}, "N 2p": {"electrons_per_atom": 3.7, "centre_eV": -4.36, "lower_mark_eV": -9.5, "upper_mark_eV": -0.6}, "Br 4p": {"electrons_per_atom": 4.9, "centre_eV": -2.68, "lower_mark_eV": -5.9, "upper_mark_eV": -1.1}, "F 2p": {"electrons_per_atom": 5.2, "centre_eV": -6.45, "lower_mark_eV": -9.7, "upper_mark_eV": -3.7}}, "shares_within_0.3_eV_of_the_valence_band_top_percent": {"N 2p": 42, "C 2p": 20, "O 2p": 20, "H 1s": 3, "Br 4p": 2, "F 2p": 1, "the rest": 12}, "shares_within_0.3_eV_of_the_conduction_band_bottom_percent": {"N 2p": 49, "C 2p": 41, "O 2p": 5, "the rest": 4}, "shares_of_the_highest_filled_state_percent": {"N 2p": 49, "C 2p": 20, "O 2p": 14, "H 1s": 3, "the rest": 13}, "shares_of_the_lowest_empty_state_percent": {"N 2p": 48, "C 2p": 42, "O 2p": 6, "the rest": 4}}, "structure": {"cell": {"a": 4.987, "b": 5.652, "c": 16.213, "alpha": 98.03, "beta": 91.61, "gamma": 104.33}, "sites": [["C", "2i", -0.0033, 0.0555, 0.4201], ["C", "2i", 0.0529, 0.6241, 0.8689], ["C", "2i", 0.1538, 0.4355, 0.8269], ["C", "2i", 0.1398, 0.8304, 0.5194], ["C", "2i", 0.1382, 0.8845, 0.4385], ["C", "2i", 0.1781, 0.4344, 0.0742], ["C", "2i", 0.36, 0.9068, 0.8091], ["C", "2i", 0.4589, 0.718, 0.7664], ["H", "2i", 0.0687, 0.2457, 0.8361], ["H", "2i", 0.1832, 0.0731, 0.0541], ["H", "2i", 0.4287, 0.2708, 0.0011], ["H", "2i", 0.4473, 0.0976, 0.8016], ["H", "2i", 0.3761, 0.2408, 0.2756], ["O", "2i", 0.2718, 0.6507, 0.0619], ["N", "2i", 0.1548, 0.8601, 0.8596], ["N", "2i", 0.2708, 0.2437, 0.0406], ["N", "2i", 0.3566, 0.4824, 0.7747], ["Br", "2i", 0.328, 0.7377, 0.3562], ["F", "2i", -0.0152, 0.1096, 0.3429], ["F", "2i", 0.2757, 0.67, 0.5407]], "relaxed_in": "r²SCAN+rVV10", "starting_structure": "a measured one from the Crystallography Open Database"}, "ground_state": {"method": "r²SCAN+rVV10", "program": "our DFT code", "energy_above_hull_meV_per_atom": 302, "magnetic_order": "none"}, "notes_on_the_results": {"notes": ["What a shell has below the lowest energy that is counted, as in the 2s bands of N, O and F, is left out, so its count can be short. That limit may run through a band here, so the marks and centres of C 2p and H 1s may depend on it.", "The remaining notes are on the crystal's structure and ground state.", "Its volume ends 8% smaller than in the measured structure from which it began. The calculation leaves out thermal and zero-point expansion."]}, "run_times": {"this_property": ["Our DFT code, r²SCAN+rVV10 single point with density of states (40 atoms, 75 k-points, 480-point k-mesh for the density of states): 93 s on 16 vCPUs (AMD EPYC)."]}}